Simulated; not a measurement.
{"formula": "SrRh2", "space_group": "Fd-3m", "property": "magnetic moments under pressure", "method": {"name": "r²SCAN, from cells of slightly less and more volume with the shape and atoms relaxed, at 0 K", "program": "dft", "known_error": "In our tests of r²SCAN on three strongly magnetic metals, the net moment's fall with pressure was within 12% of the measured one in two of them, but three times too small in YFe₂, and in 29 crystals whose d ln m/d ln V was 1 or more, another meta-GGA found no magnetic order in half, and typically differed by a factor of two in the rest."}, "caution": "The crystal's structure or ground state is in some doubt; see the notes after the results.", "values": {"log_moment_slope_with_log_volume": 1.67, "hydrostatic_bulk_modulus_GPa": 118}, "structure": {"origin_choice": 2, "cell": {"a": 7.694}, "sites": [["Sr", "8a", 0.125, 0.125, 0.125], ["Rh", "16d", 0.5, 0.5, 0.5]], "relaxed_in": "r²SCAN", "starting_structure": "a measured one from the Crystallography Open Database"}, "ground_state": {"method": "r²SCAN", "program": "dft", "energy_above_hull_meV_per_atom": 0, "magnetic_order": "ferromagnetic"}, "notes_on_the_results": {"notes": ["With 2% less and more volume (steps of 0.02 in ln V), and the shape and atoms relaxed, in the same magnetic order, the pressure changes by +2.47 and −2.24 GPa, which is a bulk modulus of 118 GPa.", "The integral of the spin density's size, which is 0.22 μB per atom, changes by −3.33% when squeezed and by +3.35% when stretched, so d ln m/d ln V is 1.67. The net moment changes by −0.012 and +0.012 μB per formula unit.", "The remaining notes are on the crystal's structure and ground state.", "DFT often gives a metal weak moments that the real one lacks, so this one's may not be real."]}, "run_times": {"this_property": ["r²SCAN relaxation in a fixed cell, 3 runs (6 atoms, 9×9×9 k-mesh, spin-polarised, 1 step): 7 to 11 s each on 16 vCPUs (AMD EPYC), summing to 26 s."]}}